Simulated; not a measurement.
{"material": "amorphous SiO₂/largely crystalline HfO₂ with an oxide layer of 50% In and 50% Nb, at 10.9×10¹⁴ cations/cm²", "family": "thinner and thicker dipole layers between amorphous silica and largely crystalline hafnia", "design": {"dopant": "Nb", "codopant": "In", "share": 50, "cations": 12}, "added_cations_1e14_per_cm2": {"In": 5.44, "Nb": 5.44}, "method": "Learned potentials made this structure. NEP89 quenched the two films, and PET-MAD relaxed them, and then, with every mass set to 25 u, melted the middle of the stack at 5000 K, held it at 3200 K for 4.5 ps, cooled it to 1400 K in 9 ps and then to 100 K, and relaxed it. r²SCAN at 500 eV (PAW, Γ point, dipole correction) then relaxed it for up to 12 steps, towards 0.12 eV/Å. Atoms tagged 0 stayed where the potentials put them, and those tagged 2 moved as one body. The undoped stacks' and crystalline oxides' values were calculated beforehand in the DFT code, with the same PAW files. A threshold shift is the vacuum step of a blank, which is the same stack with a layer of HfO₂, less this stack's. The blank's layer has as many cations as this one. What HSE06 adds to the blank is taken from a blank with eight. No cell was tested for whether bonds still join the silica to the hafnia.", "check_against_measurements": "At this dose the method failed its check. With La, Al and Y, mean shifts from the blank were 0.37 V off, where predicting no shift gives 0.29, though the three came out in the measured order. From the stack with no layer, which wasn't the check's zero, they were 0.20 V off. The measured values were interpolated or scaled from other doses, and the other elements and quantities are unchecked at this one. No measured shift was compared for In. No measured shift was compared for Nb.", "limits": "There is no silicon channel, gate metal or fixed charge, and the layer was put at the interface by hand. The potentials have no explicit long-range electrostatics. PET-MAD's energies favour large dipoles more than r²SCAN's do, so it probably exaggerates differences between layers. The slab's free faces can set its gap. The melt's height is fixed by an assumed volume for each oxide, which the added thickness mostly repeats.", "note": "This is one small glass. Its step scatters from glass to glass by 0.6 to 1.2 V, depending on the layer, so only the mean of many is a prediction. A state's shares are as the DFT code divides it among the atoms, and another division would give other shares.", "zero_of_the_shifts": "The blank only adds HfO₂ to HfO₂, which should shift nothing, yet its vacuum step lies 0.41 ± 0.05 V from that of the stack with no layer, for an unknown cause. So the zero of these shifts is unsure by about that much, and those from the blank were mostly more negative than the measured ones. This layer's mean shift is negative from the blank and positive from the stack with no layer, so the calculation doesn't show which way it moves a threshold.", "threshold_shift_of_all_cells_V": {"mean": -0.185, "standard_error": 0.071, "cells": 127, "mean_from_the_stack_with_no_layer": 0.226}, "r2SCAN": {"vacuum_step_hafnia_less_silica_eV": -0.875, "slab_gap_eV": 3.092, "highest_filled_state_shares": {"O": 0.94, "Si": 0.0, "Hf": 0.05, "In": 0.0, "Nb": 0.0}, "lowest_empty_state_shares": {"O": 0.43, "Si": 0.02, "Hf": 0.02, "In": 0.22, "Nb": 0.3}, "threshold_shift_V": -0.881, "largest_force_left_eV_per_angstrom": 0.066, "dopants": {"In": {"effective_coordination_number": 4.62, "oxygen_bond_angstrom": 2.112, "share_of_its_oxygens_on_Si": 0.31, "share_of_its_oxygens_on_Hf": 0.54}, "Nb": {"effective_coordination_number": 4.96, "oxygen_bond_angstrom": 1.939, "share_of_its_oxygens_on_Si": 0.16, "share_of_its_oxygens_on_Hf": 0.61}}, "Si_O_Si_bridges": 42, "oxygens_on_one_Si": 12, "O_O_bonds": 0}, "structure_from_the_learned_potentials": {"cell_angstrom": [10.5, 10.5, 31.0], "elements": "O O O O O O O O O Si O O Si Si O Si Si Si O O O O O O O Si O O O O O Si O O O O O O O O O O Si Si Si O Si O O O Si O O O Si Si O O Si Si Si O Si O Si Si O O Si O Si Si O Hf O O Hf Hf Hf O O Hf Hf O O O O Hf O O O O Hf Hf Hf Hf Hf O O O O Hf Hf O O O Hf O Hf O O O Hf Hf O O Hf O O Hf O Hf O O O Hf Hf O O O O O O Hf O O O O O O O O O O In O In Nb In O Nb O In O Nb Nb O O O O O In O O O O O Nb O O O O O Nb O O O O O In", "tags": "011011101101010001010010001001110010000111001101111111010001000001001111211122121221111211221111112221122222122211212222221212211111221222121111111111111111111111111111111111111111", "positions_angstrom": [[2.528, 2.356, 7.945], [2.834, 8.023, 11.178], [9.441, 0.433, 10.925], [9.384, 2.866, 5.672], [8.748, 2.405, 19.607], [2.877, 2.916, 12.548], [0.658, 6.757, 11.623], [5.701, 1.542, 8.33], [4.175, 1.62, 10.284], [2.348, 8.562, 9.727], [9.777, 0.232, 5.942], [5.655, 2.441, 16.178], [1.121, 2.605, 8.719], [8.617, 0.562, 12.358], [4.651, 5.591, 5.402], [5.046, 5.304, 8.557], [5.757, 1.38, 6.718], [9.83, 9.654, 9.966], [10.267, 6.33, 7.758], [9.183, 5.617, 12.811], [6.161, 8.542, 8.06], [0.676, 4.146, 8.562], [7.408, 9.963, 12.271], [8.3, 8.687, 6.39], [2.06, 7.514, 8.543], [2.782, 2.344, 6.326], [0.783, 1.524, 12.748], [6.246, 7.569, 5.617], [6.214, 5.723, 7.525], [8.796, 8.512, 10.554], [0.961, 9.405, 10.024], [7.042, 3.166, 16.735], [2.756, 3.814, 5.639], [6.211, 10.37, 6.243], [6.63, 2.43, 10.789], [10.495, 1.789, 7.878], [9.468, 9.701, 8.396], [2.093, 6.323, 6.233], [4.251, 1.66, 6.104], [3.772, 9.184, 9.184], [1.331, 2.255, 10.293], [5.984, 8.884, 10.522], [6.706, 8.83, 6.563], [8.045, 3.649, 6.259], [7.584, 6.018, 12.961], [0.954, 0.7, 15.336], [3.29, 5.213, 6.221], [7.113, 7.18, 11.978], [9.442, 0.057, 13.664], [4.842, 6.686, 9.424], [0.529, 0.346, 13.822], [5.336, 4.006, 9.431], [8.151, 2.088, 12.708], [7.5, 4.377, 15.85], [1.117, 7.121, 7.272], [6.826, 2.962, 12.319], [1.428, 1.684, 5.678], [7.371, 4.934, 5.43], [9.78, 4.975, 8.524], [1.416, 2.737, 11.872], [6.162, 5.963, 5.92], [6.855, 2.518, 6.282], [9.676, 9.382, 6.826], [8.59, 4.231, 7.699], [10.389, 1.69, 6.246], [5.147, 8.292, 9.279], [3.717, 4.89, 7.751], [0.492, 8.458, 6.58], [7.354, 8.637, 11.322], [9.44, 5.276, 10.113], [5.432, 2.4, 9.672], [10.246, 5.436, 11.544], [3.566, 8.87, 25.598], [1.868, 10.043, 17.262], [0.18, 2.46, 21.24], [2.062, 6.099, 16.924], [1.817, 2.47, 25.167], [1.818, 7.718, 25.165], [4.226, 9.449, 15.217], [7.069, 6.429, 25.534], [8.853, 5.155, 19.776], [3.566, 5.054, 24.067], [5.317, 7.718, 25.166], [0.196, 6.891, 19.85], [4.444, 5.723, 19.031], [0.571, 8.883, 18.286], [1.776, 4.817, 19.937], [0.071, 10.305, 24.066], [4.996, 0.655, 19.929], [3.355, 8.817, 18.42], [0.065, 3.62, 25.591], [5.316, 9.185, 23.778], [1.792, 1.35, 21.536], [5.174, 1.809, 21.59], [4.84, 7.452, 18.225], [7.604, 8.144, 16.062], [7.328, 3.861, 20.188], [7.441, 5.298, 21.819], [0.068, 6.431, 25.534], [3.568, 1.18, 25.54], [1.818, 3.934, 23.776], [7.042, 9.43, 19.974], [3.629, 9.491, 20.323], [8.819, 9.189, 23.774], [1.819, 1.207, 23.586], [8.82, 6.46, 23.579], [8.817, 2.468, 25.16], [0.068, 8.872, 25.591], [8.911, 1.257, 21.367], [7.064, 3.618, 25.587], [5.314, 1.206, 23.58], [7.068, 1.179, 25.53], [0.323, 8.98, 20.384], [1.634, 6.316, 21.475], [5.317, 6.457, 23.582], [1.877, 0.109, 19.9], [5.315, 2.468, 25.161], [8.816, 3.937, 23.772], [8.823, 1.209, 23.578], [0.067, 5.054, 24.065], [1.82, 6.456, 23.582], [7.067, 10.302, 24.065], [3.538, 7.888, 13.816], [3.567, 3.621, 25.593], [3.862, 0.467, 13.988], [7.066, 5.054, 24.065], [3.567, 10.303, 24.071], [2.259, 8.197, 20.962], [8.198, 7.889, 20.472], [2.274, 8.782, 15.87], [3.801, 0.259, 16.807], [3.602, 0.141, 22.009], [1.82, 9.182, 23.774], [8.818, 7.721, 25.162], [7.171, 10.395, 21.719], [3.567, 6.429, 25.537], [0.068, 1.179, 25.537], [5.315, 3.935, 23.771], [10.493, 5.164, 21.948], [7.068, 8.87, 25.591], [7.222, 2.422, 21.643], [5.322, 8.383, 20.097], [0.09, 10.48, 21.925], [10.393, 7.756, 21.986], [10.47, 3.803, 19.644], [1.418, 6.509, 14.173], [0.362, 6.829, 17.805], [1.866, 7.782, 12.816], [4.119, 1.218, 12.182], [10.428, 3.572, 14.918], [0.752, 2.67, 16.297], [5.372, 3.663, 20.689], [9.242, 5.215, 15.193], [0.298, 1.138, 17.67], [2.987, 6.483, 15.38], [3.64, 4.301, 19.995], [3.57, 2.958, 18.728], [6.912, 4.577, 12.588], [0.559, 4.103, 11.915], [1.194, 9.459, 13.228], [2.524, 2.834, 16.013], [4.974, 1.565, 17.991], [3.379, 5.335, 21.823], [6.766, 7.932, 17.844], [6.201, 9.254, 15.266], [5.54, 2.482, 13.178], [8.288, 2.053, 16.764], [8.853, 0.615, 17.842], [9.375, 6.86, 16.406], [0.248, 3.927, 17.603], [7.59, 6.626, 14.468], [6.608, 3.444, 18.29], [3.289, 2.646, 21.418], [8.989, 6.426, 21.374], [3.864, 4.995, 14.842], [9.142, 10.309, 19.766], [4.513, 7.421, 16.247], [7.007, 0.303, 18.418], [8.796, 9.687, 16.686], [4.13, 2.939, 14.686]]}, "structure_after_r2SCAN": {"cell_angstrom": [10.5, 10.5, 31.0], "elements": "O O O O O O O O O Si O O Si Si O Si Si Si O O O O O O O Si O O O O O Si O O O O O O O O O O Si Si Si O Si O O O Si O O O Si Si O O Si Si Si O Si O Si Si O O Si O Si Si O Hf O O Hf Hf Hf O O Hf Hf O O O O Hf O O O O Hf Hf Hf Hf Hf O O O O Hf Hf O O O Hf O Hf O O O Hf Hf O O Hf O O Hf O Hf O O O Hf Hf O O O O O O Hf O O O O O O O O O O In O In Nb In O Nb O In O Nb Nb O O O O O In O O O O O Nb O O O O O Nb O O O O O In", "tags": "011011101101010001010010001001110010000111001101111111010001000001001111211122121221111211221111112221122222122211212222221212211111221222121111111111111111111111111111111111111111", "positions_angstrom": [[2.528, 2.356, 7.945], [2.823, 7.909, 11.146], [9.402, 0.373, 10.898], [9.384, 2.866, 5.672], [8.743, 1.572, 19.434], [2.877, 2.611, 12.561], [0.691, 6.527, 11.56], [5.701, 1.542, 8.33], [4.154, 1.632, 10.269], [2.342, 8.535, 9.741], [9.777, 0.232, 5.942], [5.649, 1.756, 16.028], [1.121, 2.605, 8.719], [8.599, 0.454, 12.338], [4.651, 5.591, 5.402], [5.046, 5.304, 8.557], [5.757, 1.38, 6.718], [9.827, 9.604, 9.961], [10.267, 6.33, 7.758], [9.169, 5.372, 12.777], [6.161, 8.542, 8.06], [0.676, 4.146, 8.562], [7.378, 9.874, 12.242], [8.3, 8.687, 6.39], [2.06, 7.514, 8.543], [2.782, 2.344, 6.326], [0.806, 1.226, 12.646], [6.246, 7.569, 5.617], [6.214, 5.723, 7.525], [8.805, 8.438, 10.53], [0.958, 9.374, 10.033], [7.014, 2.501, 16.581], [2.756, 3.814, 5.639], [6.211, 10.37, 6.243], [6.666, 2.319, 10.712], [10.495, 1.789, 7.878], [9.468, 9.701, 8.396], [2.093, 6.323, 6.233], [4.251, 1.66, 6.104], [3.772, 9.184, 9.224], [1.325, 2.152, 10.255], [5.983, 8.772, 10.549], [6.706, 8.83, 6.563], [8.045, 3.649, 6.259], [7.568, 5.803, 12.888], [0.978, 0.308, 15.229], [3.29, 5.213, 6.221], [7.197, 7.073, 11.998], [9.417, -0.12, 13.61], [4.819, 6.677, 9.41], [0.52, 0.052, 13.716], [5.345, 4.005, 9.44], [8.167, 1.985, 12.685], [7.38, 3.766, 15.712], [1.117, 7.121, 7.272], [6.811, 2.792, 12.259], [1.428, 1.684, 5.678], [7.371, 4.934, 5.43], [9.78, 4.975, 8.524], [1.424, 2.509, 11.86], [6.162, 5.963, 5.92], [6.855, 2.518, 6.282], [9.676, 9.382, 6.826], [8.59, 4.231, 7.699], [10.389, 1.69, 6.246], [5.141, 8.273, 9.276], [3.717, 4.89, 7.751], [0.492, 8.458, 6.58], [7.373, 8.531, 11.321], [9.421, 5.158, 10.118], [5.422, 2.392, 9.662], [10.263, 5.218, 11.536], [3.547, 7.951, 25.405], [1.879, 9.329, 17.241], [0.15, 1.586, 21.074], [2.203, 5.556, 16.771], [1.798, 1.55, 24.974], [1.799, 6.8, 24.972], [4.282, 8.997, 15.093], [7.05, 5.51, 25.341], [8.794, 4.337, 19.617], [3.547, 4.136, 23.874], [5.298, 6.799, 24.973], [0.143, 6.037, 19.69], [4.452, 4.928, 18.815], [0.616, 8.025, 18.124], [1.789, 4.015, 19.742], [0.052, 9.386, 23.874], [5.018, -0.202, 19.793], [3.371, 8.056, 18.238], [0.046, 2.701, 25.398], [5.297, 8.266, 23.585], [1.774, 0.498, 21.352], [5.138, 0.963, 21.435], [4.833, 6.689, 18.042], [7.621, 7.634, 16.012], [7.296, 3.028, 20.074], [7.404, 4.429, 21.661], [0.049, 5.512, 25.341], [3.55, 0.261, 25.347], [1.799, 3.015, 23.583], [7.021, 8.61, 19.725], [3.624, 8.647, 20.16], [8.801, 8.27, 23.581], [1.8, 0.288, 23.393], [8.802, 5.541, 23.387], [8.798, 1.548, 24.967], [0.049, 7.953, 25.399], [8.88, 0.359, 21.2], [7.046, 2.699, 25.394], [5.295, 0.287, 23.387], [7.05, 0.26, 25.338], [0.296, 8.114, 20.188], [1.615, 5.474, 21.302], [5.298, 5.538, 23.389], [1.884, -0.717, 19.685], [5.297, 1.549, 24.968], [8.798, 3.018, 23.58], [8.804, 0.29, 23.385], [0.048, 4.135, 23.872], [1.801, 5.537, 23.389], [7.049, 9.383, 23.872], [3.626, 7.495, 13.662], [3.548, 2.702, 25.4], [3.941, 0.076, 13.877], [7.047, 4.135, 23.872], [3.548, 9.384, 23.878], [2.236, 7.34, 20.741], [8.171, 7.072, 20.343], [2.317, 8.252, 15.705], [3.782, -0.366, 16.74], [3.565, -0.724, 21.831], [1.801, 8.264, 23.581], [8.8, 6.802, 24.969], [7.188, 9.5, 21.524], [3.548, 5.51, 25.344], [0.049, 0.26, 25.344], [5.296, 3.016, 23.578], [10.474, 4.28, 21.732], [7.049, 7.951, 25.398], [7.201, 1.539, 21.469], [5.301, 7.546, 19.927], [0.079, 9.595, 21.73], [10.4, 6.877, 21.83], [10.45, 3.025, 19.56], [1.511, 6.092, 14.008], [0.368, 5.899, 17.648], [1.907, 7.497, 12.778], [4.148, 0.936, 12.092], [10.412, 3.057, 14.857], [0.766, 2.15, 16.212], [5.35, 2.816, 20.539], [9.098, 4.619, 15.06], [0.324, 0.562, 17.608], [3.059, 6.01, 15.212], [3.655, 3.513, 19.81], [3.574, 2.138, 18.583], [6.854, 4.409, 12.465], [0.556, 3.878, 11.938], [1.127, 9.139, 13.156], [2.513, 2.425, 15.94], [5.064, 0.828, 17.891], [3.372, 4.48, 21.636], [6.771, 7.312, 17.78], [6.256, 8.803, 15.232], [5.556, 2.211, 13.085], [8.297, 1.443, 16.618], [8.884, 0.037, 17.747], [9.344, 6.219, 16.304], [0.203, 3.447, 17.524], [7.496, 6.208, 14.443], [6.59, 2.707, 18.151], [3.255, 1.793, 21.242], [8.956, 5.594, 21.203], [3.967, 4.537, 14.692], [9.128, 9.477, 19.563], [4.603, 6.921, 16.066], [7.014, -0.371, 18.253], [8.896, 9.1, 16.572], [4.149, 2.478, 14.655]]}, "run_times": ["melt and quench of 2 cells with the learned potential PET-MAD, 64 runs (180 atoms): 2,372 to 5,645 s each on 4 vCPUs (AMD EPYC, Intel Xeon).", "r²SCAN relaxation, 128 runs (180 atoms): 135 to 1,018 s each on 16 vCPUs (AMD EPYC, Intel Xeon).", "HSE06 single point, 4 runs (180 atoms): 771 to 895 s each on 16 vCPUs (AMD EPYC)."]}